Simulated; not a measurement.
{"formula": "Ca8Rh2Cu", "space_group": "Cm", "property": "Bader charges", "method": {"name": "r²SCAN, with Bader's analysis of the density", "program": "our DFT code", "known_error": "In our tests on over 100 crystals, our DFT code's and VASP's mean charges of an element differed by 0.01 e in the median, and by about 0.3 e at most, in perchlorates, where our DFT code's match a calculation with all the electrons."}, "notes": ["Sites are numbered by element in the order of the structure's list, and are given only where an element's atoms differ by 0.05 e or more.", "A Bader charge is not an oxidation state: in a salt it's usually smaller, and in an alloy it also counts how the atoms share the space.", "Our own script averages the atoms' charges, and gives any maximum of the density on a bond between two like atoms of a non-metal or metalloid to those atoms.", "Electrons between the atoms, as in an electride, count as an atom's unless the density has a maximum there."], "structure": {"cell": {"a": 8.767, "b": 12.888, "c": 6.1, "beta": 106.85}, "sites": [["Ca", "2a", 0, 0, 0], ["Ca", "2a", 0.2595, 0, 0.594], ["Ca", "4b", 0.1251, 0.277, 0.7889], ["Ca", "4b", 0.3319, 0.3645, 0.3784], ["Ca", "4b", 0.4235, 0.1362, 0.1914], ["Rh", "4b", 0.1304, 0.1863, 0.2947], ["Cu", "2a", 0.6245, 0, 0.968]], "relaxed_in": "r²SCAN", "starting_structure": "a calculated one from the Alexandria database"}, "values": {"mean_charges_e": {"Ca": 1.1, "Rh": -3.29, "Cu": -2.21}, "charges_of_unlike_sites_e": {"Ca1": 1.15, "Ca2": 1.17, "Ca3": 1.18, "Ca4": 1.01, "Ca5": 1.04}, "mean_basin_volumes_Å3": {"Ca": 20.1, "Rh": 59.1, "Cu": 50.7}}, "ground_state": {"method": "r²SCAN", "program": "our DFT code", "energy_above_hull_meV_per_atom": 77, "magnetic_order": "none"}, "run_times": {"this_property": ["Our DFT code, r²SCAN single point with Bader charges (11 atoms, 288 k-points): 37 s on 16 vCPUs (AMD EPYC)."]}}